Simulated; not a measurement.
{"formula": "RhSbTe", "space_group": "P2_13", "property": "electric field gradients and quadrupole couplings", "method": {"name": "r²SCAN", "program": "dft", "known_error": "In our tests on 74 crystals, 83 quadrupole couplings of various elements lay typically 10% from the measured ones, and within 25% four times in five, though small ones can be far off."}, "notes": ["The gradients are for atoms at rest. Vzz is the tensor's principal value of largest size. A coupling is the size of eQVzz/h, for the isotope's tabulated quadrupole moment Q (Stone, IAEA, INDC(NDS)-0833, 2021).", "Spin–orbit coupling is left out, which can move the gradients at and beside Sb and Te. In our tests it moved some heavy elements' by next to nothing, and Bi's in Bi₂Se₃ by over half."], "caution": "The crystal's structure or ground state is in some doubt; see the notes after the results.", "structure": {"cell": {"a": 6.448}, "sites": [["Rh", "4a", 0.0021, 0.0021, 0.0021], ["Sb", "4a", 0.6266, 0.6266, 0.6266], ["Te", "4a", 0.3738, 0.3738, 0.3738]], "relaxed_in": "r²SCAN", "starting_structure": "a calculated one from the Materials Project"}, "values": {"sites": {"Rh": {"Vzz_1e21_V_per_m2": -5.1, "asymmetry": 0.0}, "Sb": {"Vzz_1e21_V_per_m2": 30.1, "asymmetry": 0.0, "Vzz_axis": "along ⟨111⟩ (towards a neighbouring Te)", "isotope": "121Sb", "quadrupole_coupling_size_MHz": 395, "highest_NQR_line_MHz": 118}, "Te": {"Vzz_1e21_V_per_m2": 10.8, "asymmetry": 0.0}}}, "ground_state": {"method": "r²SCAN", "program": "dft", "energy_above_hull_meV_per_atom": 0, "magnetic_order": "none"}, "notes_on_the_results": {"notes": ["Among the atoms of Sb, Vzz lies along 4 different directions.", "By Löwdin's projections, Sb's p orbital along the axis of Vzz holds 0.87 electrons, and the two across it 1.16 each on average. These counts move charge from anions to cations, so they compare only between sites with like neighbours, and to about 0.03 electron. In our tests such counts followed large changes of a gradient, but not always those of about 10%.", "The remaining notes are on the crystal's structure and ground state.", "Without spin–orbit coupling, a narrow gap in r²SCAN of a compound of Sb, Te, Hg or Tl can be too wide as well as too narrow."]}, "run_times": {"this_property": ["r²SCAN single point with electric field gradients (12 atoms, 128 k-points): 14 s on 4 vCPUs (AMD EPYC).", "r²SCAN single point (12 atoms, 128 k-points): 22 s on 4 vCPUs (AMD EPYC).", "Together these used 2.4 vCPU-minutes."]}}